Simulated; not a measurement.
{"film": "amorphous InGaZnO₄ of low density (5.24 g/cm³)", "defect": "one added H", "series": "Added H atoms in amorphous InGaZnO₄ of low density (5.24 g/cm³), from site to site", "method": "Plane-wave PAW DFT in our DFT code, at the one k-point (¼, ¼, ¼) and at the film's own fixed lattice. r²SCAN found the structures, with the middle of a smooth cutoff at 330 eV in the searches and then at 540 eV. HSE06, DD-PBE0 and HISS are single points at those structures, at 510 eV. DD-PBE0 has 1/ε∞ = 0.307 of exact exchange, by the film's calculated ε∞, and HISS is a double range-separated hybrid. An even number of electrons was relaxed without spin, and then tested for a lower magnetic state in r²SCAN, but in the hybrids only at saddles with a narrow gap. \"HSE06, relaxed\" is no single point, but has each structure converged again in HSE06. At each charge DFT relaxed starting structures about the site, and for a full shell that stayed there a learned potential proposed more. The lowest form at the site was taken, which needn't be the lowest in the cell. Where hops were searched, it then settled, step by step, into any lower minimum that it reaches with its electrons kept, either over less than 0.2 eV or, if that minimum is no hop away, by a way no higher than its lowest hop. Values are for the settled form unless they say otherwise. H was searched throughout one sphere, of radius 3.5 Å about an O, so its forms lie at different places. At +1 it's a hydroxyl. At −1 it was searched as H⁻ on metal, and separately as a hydroxyl beside two electrons that metals trap within 4.2 Å of the H, and a level takes the lower of those in each method unless it says otherwise. That second search mostly began by drawing two metals together as the O between them made way. It had no learned potential, hops or settling, so how fast its form arises is unknown, and charge 0 wasn't started from it. A hop moves an O or H by over 1.5 Å to another site, or changes what an H is bonded to. It keeps any trapped electrons at every minimum and saddle on its way, and in r²SCAN has a barrier back of at least 0.15 eV. Its barrier is r²SCAN's highest saddle over the start, with no zero-point energy or correction for images. Where it has several, those within 0.1 eV of that one were tested too, and some lower ones, as where its prefactor is large. Its rate adds the waiting time over any of them that lengthens the wait by a quarter or more in some method. An untested one may still be the slowest. A rate is along that one way, and counts no time in any minimum but the start. A hop's end may fall further. A single hop may be undone, so these aren't the activation energies of diffusion. Climbing-image nudged elastic bands (NEBs) ran towards the likeliest neighbouring minima. A saddle was sought at each hump, and any that converged was relaxed down both sides, until saddles, or NEBs with no hump, joined the two ends, or a few rounds had run. The lowest hops found are given, with each sort of end in turn. Rates are from harmonic transition-state theory with quantum modes and no thermal expansion, times Skodje and Truhlar's tunnelling factor for a parabolic barrier. A prefactor is one saddle's rate divided by exp(−barrier/kT), so it includes the zero-point energy, which the barrier leaves out. Every method's rate has r²SCAN's prefactor, in which any other mode within 15 cm⁻¹ of zero counts as 15. The modes are the whole cell's, at the lower cutoff. Structures and charges are r²SCAN's. In, Ga and Zn count as bonded to O within 2.65, 2.35 and 2.5 Å, and to H within 2.45, 2.2 and 2.25. A bond to O is broken or made if it passes that by 0.15 Å on both sides. Coordinates are in Å from the O, the vacant site, the H or the middle of two H.", "film's_making": "The film is modelled by 8 cubic, periodic and stoichiometric cells of 168 atoms, with no surface and no hydrogen of their own. A learned potential cooled each from a melt, at 10 K/ps from 1,900 to 700 K, in a swollen box that it then released, which left it less dense, with wider voids. r²SCAN relaxed the cells to zero pressure, though a cube keeps a shear stress of about 1 GPa, and aged them: it put a vacancy (neutral, and +2) or a proton at each O, or a hydride beside each metal atom, relaxed, undid that and relaxed again, and kept any form that was over 0.04 eV lower with no O–O or metal–metal bond. A wider search can still find lower ones. A sputtered or ALD film isn't made so, and its structure may differ.", "known_errors": "At 34 sites r²SCAN's search was repeated with twice the effort and another seed. Of their 50 lowest barriers, 37 stayed within 0.05 eV. The rest moved by a median of 24%, and three several-fold, mostly as the defect began in another form. At the full cutoff and with opposite finite differences, 12 hops' r²SCAN prefactors moved by 0.08 of a decade (root mean square; 20%), but the harmonic approximation itself wasn't tested. Converged again in cells eight times as large, in r²SCAN at the lower cutoff, 61 barriers moved by 0.10 eV (root mean square; 12% of their mean), and most where the defect rearranges the film widely. Nine more had saddles whose filled level lay over r²SCAN's conduction edge or within 0.3 eV of it, and at least four of those ionised. Even with their electrons kept at the defect, the nine fell by 25% on average (17% in HSE06 at those structures), and two by over 75%. At the same structures, 31 r²SCAN barriers differed in VASP by 0.05 eV (root mean square; 6%). Against the RPA at the same structures, 36 barriers of defects with H were on average 12% lower in r²SCAN, and 7 to 8% in HSE06 and DD-PBE0, while HISS's scattered by 12%. For 24 of bare vacancies, the root mean square difference was 5% in HSE06 and DD-PBE0, 10% in r²SCAN and 14% in HISS. ", "lab_check": "We found no measurement of single hops in a film, or of H⁻'s, so only H⁺'s long-range diffusion was tested. For H⁺ in crystalline In₂O₃, HSE06's diffusivity at 450 °C was 6 times the measured one, within our bar of 30 times, but its activation energy was 44% (0.21 eV) too high, which misses our bar of 25%. In amorphous InGaZnO₄, HSE06's diffusivity (a geometric mean of eight cells) was off from four measured ones by a factor of 12 (from the logarithms' root mean square), within the bar of 30, being about 12 times too low at 100 °C and 19 times too high at 400. Its activation energy was 54% (0.44 eV) over the slope through those four, which misses the bar of 25%, and the other methods' were 46 to 68% over. The search was widened after the first comparison, in which HSE06 had a factor of 14 and 61%. The four are from one study, by way of a later paper's figure, of films rich in H whose ratio we took to be 1:1:1, and don't lie on one line: deuterium's slope up to 200 °C is 0.89 eV, and H's from 300 °C is 1.29. In crystalline ZnO, where we set no bar as measured slopes disagree, HSE06's diffusivity at 300 °C was about 85 times two measured ones, which traps may lower. Models of films' anneals and transistors' drift that were built on like calculations have missed their tests against measurements.", "cell": {"atoms": "In24 Ga24 Zn24 O96", "side_Å": 13.43, "film's_density_g/cm³": 5.24}, "site": "cell 1, site 128, an O that was chosen at random, apart from its cell's others", "charges": [{"charge": "+1", "start": {"hydrogen_is": "a hydroxyl", "hydrogen": [{"nearest_O_Å": 0.987, "next_O_Å": 1.76, "between_those_O_Å": 2.7, "nearest_O's_metals": "Zn at 2.00 Å (4 O), Zn at 2.06 Å (4 O), Zn at 2.11 Å (4 O)", "Bader_charge_e": 0.61}]}, "search": "13 relaxations at neighbouring places, 33 NEBs and 39 saddles, after pooling with another search in this cell", "hops": [{"hop": "the proton moves to another O", "saddles_on_the_way": 3, "at_the_highest": "a rearrangement on the way", "H_moves_Å": [1.05], "film's_change": {"furthest_move": "In by 1.48 Å", "move_over_0.5_Å": "2 In, 7 O, 1 Ga and 1 Zn", "bonds_broken": "4 In–O and 2 Zn–O", "bonds_made": "3 In–O, 1 Ga–O and 1 Zn–O"}, "saddle": {"its_unstable_mode_moves_most": "In", "hydrogen": [{"nearest_O_Å": 0.993, "next_O_Å": 1.75, "between_those_O_Å": 2.66, "nearest_O's_metals": "Ga at 1.94 Å (4 O), In at 2.22 Å (5 O), In at 2.39 Å (4 O)", "Bader_charge_e": 0.61}], "atoms_within_3.5_Å_of_the_moving_H_xyz": "H 0.00 0.00 0.00; O -0.14 -0.14 0.97; O -0.36 -0.40 -1.67; Ga 1.22 -1.35 1.64; Zn 1.68 -0.91 -1.57; In -1.52 -1.99 0.36; In -1.81 1.22 1.48; O 2.46 -0.98 0.33; Zn -1.49 1.19 -1.97; O -1.76 2.29 -0.26; O -2.91 -0.52 0.68; O 0.06 -2.79 1.37; O 2.51 2.19 -0.31; Zn 3.20 0.83 0.76", "imaginary_wavenumber_cm⁻¹": 74}, "end": {"hydrogen_is": "a hydroxyl", "hydrogen": [{"nearest_O_Å": 0.977, "next_O_Å": 2.23, "between_those_O_Å": 3.17, "nearest_O's_metals": "Ga at 1.96 Å (4 O), In at 2.26 Å (5 O), In at 2.39 Å (5 O)", "Bader_charge_e": 0.6}]}, "end_over_the_start_eV": {"r²SCAN": 0.47, "HSE06": 0.3, "DD-PBE0": 0.16, "HISS": -0.08, "HSE06, relaxed": 0.32}, "barrier_eV": {"r²SCAN": 0.77, "HSE06": 0.59, "DD-PBE0": 0.46, "HISS": 0.25, "HSE06, relaxed": 0.61}, "barrier's_range_across_methods": {"eV": 0.52, "percent_of_their_mean": 97}, "zero-point_change_eV": 0.1, "other_saddles_that_slow_it": [{"over_r²SCAN's_highest_eV": {"r²SCAN": -0.15, "HSE06": 0.02, "DD-PBE0": 0.11, "HISS": 0.3}, "imaginary_wavenumber_cm⁻¹": 64, "zero-point_change_eV": 0.04, "prefactor_THz": {"100 °C": 1.4, "250 °C": 1.8, "400 °C": 1.9}}], "rates": {"100 °C": {"prefactor_THz": 0.68, "log10_of_the_rate_per_second": {"r²SCAN": 1.4, "HSE06": 3.5, "DD-PBE0": 4.4, "HISS": 4.7, "HSE06, relaxed": 3.3}, "range_in_decades": 3.3, "H's_rate_over_D's": 1.0}, "250 °C": {"prefactor_THz": 1.3, "log10_of_the_rate_per_second": {"r²SCAN": 4.6, "HSE06": 6.0, "DD-PBE0": 6.7, "HISS": 6.9, "HSE06, relaxed": 5.9}, "range_in_decades": 2.3, "H's_rate_over_D's": 1.0}, "400 °C": {"prefactor_THz": 1.6, "log10_of_the_rate_per_second": {"r²SCAN": 6.4, "HSE06": 7.4, "DD-PBE0": 7.9, "HISS": 8.1, "HSE06, relaxed": 7.3}, "range_in_decades": 1.7, "H's_rate_over_D's": 1.0}}, "notes": ["Its rates, and H's over D's (in r²SCAN), count the other saddle given too, while the barrier and the prefactor beside them are those of r²SCAN's highest alone. A height over it is from single points at both saddles, as the search left them, with spin tested only at a narrow gap. Relaxed HSE06 takes HSE06's."]}, {"hop": "the proton moves to another O", "saddles_on_the_way": 3, "H_moves_Å": [3.25], "film's_change": {"furthest_move": "In by 1.42 Å", "move_over_0.5_Å": "1 In, 6 O, 3 Zn and 1 Ga", "bonds_broken": "3 In–O, 1 Ga–O and 2 Zn–O", "bonds_made": "2 In–O, 1 Ga–O and 2 Zn–O"}, "saddle": {"its_unstable_mode_moves_most": "H", "hydrogen": [{"nearest_O_Å": 1.185, "next_O_Å": 1.32, "between_those_O_Å": 2.42, "nearest_O's_metals": "Ga at 1.84 Å (4 O), Zn at 2.12 Å (4 O), Zn at 2.13 Å (5 O)", "Bader_charge_e": 0.63}], "atoms_within_3.5_Å_of_the_moving_H_xyz": "H 0.00 0.00 0.00; O 1.14 0.14 0.30; O -1.23 -0.34 0.33; Zn 0.14 -1.07 1.75; Zn 1.23 2.22 0.71; Zn -2.63 0.99 0.69; Ga 2.88 0.32 -0.25; O -0.10 -2.81 0.90; O 0.21 2.91 -0.68; In -1.84 -2.36 -0.11", "imaginary_wavenumber_cm⁻¹": 1124}, "end": {"hydrogen_is": "a hydroxyl", "hydrogen": [{"nearest_O_Å": 0.97, "next_O_Å": 2.4, "between_those_O_Å": 2.85, "nearest_O's_metals": "Ga at 1.86 Å (4 O), Zn at 2.18 Å (4 O), Zn at 2.27 Å (4 O)", "Bader_charge_e": 0.61}]}, "end_over_the_start_eV": {"r²SCAN": 0.7, "HSE06": 0.53, "DD-PBE0": 0.4, "HISS": 0.23, "HSE06, relaxed": 0.53}, "barrier_eV": {"r²SCAN": 1.08, "HSE06": 0.93, "DD-PBE0": 0.85, "HISS": 0.76, "HSE06, relaxed": 0.95}, "barrier's_range_across_methods": {"eV": 0.32, "percent_of_their_mean": 35}, "zero-point_change_eV": -0.06, "other_saddles_that_slow_it": [{"over_r²SCAN's_highest_eV": {"r²SCAN": -0.46, "HSE06": -0.32, "DD-PBE0": -0.28, "HISS": -0.2}, "imaginary_wavenumber_cm⁻¹": 64, "zero-point_change_eV": 0.04, "prefactor_THz": {"100 °C": 1.4, "250 °C": 1.8, "400 °C": 1.9}}], "rates": {"100 °C": {"prefactor_THz": 470.0, "log10_of_the_rate_per_second": {"r²SCAN": 0.1, "HSE06": 2.0, "DD-PBE0": 3.1, "HISS": 4.2, "HSE06, relaxed": 1.9}, "range_in_decades": 4.2, "H's_rate_over_D's": 6.0}, "250 °C": {"prefactor_THz": 160.0, "log10_of_the_rate_per_second": {"r²SCAN": 3.8, "HSE06": 5.2, "DD-PBE0": 5.9, "HISS": 6.6, "HSE06, relaxed": 5.0}, "range_in_decades": 2.8, "H's_rate_over_D's": 3.3}, "400 °C": {"prefactor_THz": 96.0, "log10_of_the_rate_per_second": {"r²SCAN": 5.9, "HSE06": 6.9, "DD-PBE0": 7.4, "HISS": 7.9, "HSE06, relaxed": 6.8}, "range_in_decades": 2.0, "H's_rate_over_D's": 2.5}}, "notes": ["Its rates, and H's over D's (in r²SCAN), count the other saddle given too, while the barrier and the prefactor beside them are those of r²SCAN's highest alone. A height over it is from single points at both saddles, as the search left them, with spin tested only at a narrow gap. Relaxed HSE06 takes HSE06's."]}, {"hop": "the proton moves to another O", "saddles_on_the_way": 4, "at_the_highest": "a rearrangement on the way", "H_moves_Å": [1.68], "film's_change": {"furthest_move": "In by 1.50 Å", "move_over_0.5_Å": "2 In, 6 O, 1 Ga and 2 Zn", "bonds_broken": "4 In–O and 2 Zn–O", "bonds_made": "3 In–O, 1 Ga–O and 2 Zn–O"}, "saddle": {"its_unstable_mode_moves_most": "In", "hydrogen": [{"nearest_O_Å": 0.979, "next_O_Å": 2.35, "between_those_O_Å": 3.21, "nearest_O's_metals": "Ga at 1.96 Å (4 O), Zn at 2.05 Å (4 O), Zn at 2.11 Å (4 O)", "Bader_charge_e": 0.61}], "moving_O's_metals": "Ga at 1.81 Å (4 O), Ga at 1.83 Å (4 O), In at 2.17 Å (4 O)", "atoms_within_3.5_Å_of_the_moving_O_xyz": "O 0.00 0.00 0.00; Ga 0.42 -1.14 1.34; Ga -1.40 -0.08 -1.18; In -0.24 2.10 0.46; O -1.48 1.87 -1.16; O -0.78 -0.43 2.68; O -0.77 -0.92 -2.61; O 2.76 0.86 -0.40; O 1.87 -0.37 2.28; O -3.05 -0.43 -0.55; O 0.55 2.17 2.31; O -0.07 -2.89 1.51; O 2.42 -2.38 0.52", "imaginary_wavenumber_cm⁻¹": 49}, "end": {"hydrogen_is": "a hydroxyl", "hydrogen": [{"nearest_O_Å": 0.977, "next_O_Å": 2.43, "between_those_O_Å": 3.28, "nearest_O's_metals": "Ga at 1.95 Å (4 O), Zn at 2.03 Å (4 O), Zn at 2.09 Å (4 O)", "Bader_charge_e": 0.61}]}, "end_over_the_start_eV": {"r²SCAN": 0.74, "HSE06": 0.57, "DD-PBE0": 0.42, "HISS": 0.2, "HSE06, relaxed": 0.58}, "barrier_eV": {"r²SCAN": 1.25, "HSE06": 1.19, "DD-PBE0": 1.13, "HISS": 1.08, "HSE06, relaxed": 1.22}, "barrier's_range_across_methods": {"eV": 0.17, "percent_of_their_mean": 14}, "zero-point_change_eV": 0.06, "rates": {"100 °C": {"prefactor_THz": 0.45, "log10_of_the_rate_per_second": {"r²SCAN": -5.2, "HSE06": -4.5, "DD-PBE0": -3.6, "HISS": -2.9, "HSE06, relaxed": -4.9}, "range_in_decades": 2.3, "H's_rate_over_D's": 1.0}, "250 °C": {"prefactor_THz": 0.68, "log10_of_the_rate_per_second": {"r²SCAN": -0.2, "HSE06": 0.3, "DD-PBE0": 0.9, "HISS": 1.4, "HSE06, relaxed": 0.0}, "range_in_decades": 1.6, "H's_rate_over_D's": 1.0}, "400 °C": {"prefactor_THz": 0.83, "log10_of_the_rate_per_second": {"r²SCAN": 2.6, "HSE06": 3.0, "DD-PBE0": 3.4, "HISS": 3.8, "HSE06, relaxed": 2.8}, "range_in_decades": 1.3, "H's_rate_over_D's": 1.0}}}]}, {"charge": "−1", "start": {"hydrogen_is": "H on metal", "hydrogen": [{"nearest_O_Å": 2.626, "its_metals": "Zn at 1.61 Å (3 O), Zn at 1.72 Å (3 O)", "Bader_charge_e": -0.43}]}, "search": "22 relaxations at neighbouring places, 16 NEBs and 24 saddles", "ionising": "It can give electrons to the conduction band, as it becomes a hydroxyl. In r²SCAN the lowest such way found has its top 1.17 eV over the start. That is only an upper bound, and has no rate, since the band lies well over its true edge at this k-point.", "hops": [{"hop": "H moves among the metals", "saddles_on_the_way": 5, "H_moves_Å": [4.32], "film's_change": {"furthest_move": "O by 1.43 Å", "move_over_0.5_Å": "10 O, 3 In, 4 Zn and 1 Ga", "bonds_broken": "6 In–O and 3 Zn–O", "bonds_made": "3 In–O and 2 Zn–O"}, "saddle": {"its_unstable_mode_moves_most": "H", "hydrogen": [{"nearest_O_Å": 2.743, "its_metals": "In at 1.80 Å (3 O)", "Bader_charge_e": -0.39}], "atoms_within_3.5_Å_of_the_moving_H_xyz": "H 0.00 0.00 0.00; In -0.89 1.34 -0.80; Zn -0.54 -0.41 2.21; O -0.66 2.50 0.92; O -2.61 0.15 -1.20; O -2.25 -1.21 1.65; O 2.51 1.58 0.75; O 0.58 -1.99 2.33; Ga -3.37 -0.46 0.38", "imaginary_wavenumber_cm⁻¹": 145}, "end": {"hydrogen_is": "H on metal", "hydrogen": [{"nearest_O_Å": 3.029, "its_metals": "In at 1.73 Å (3 O)", "Bader_charge_e": -0.34}]}, "end_over_the_start_eV": {"r²SCAN": 0.64, "HSE06": 0.35, "DD-PBE0": 0.27, "HISS": 0.09}, "barrier_eV": {"r²SCAN": 0.79, "HSE06": 0.55, "DD-PBE0": 0.5, "HISS": 0.37, "HSE06, relaxed": 0.56}, "barrier's_range_across_methods": {"eV": 0.42, "percent_of_their_mean": 76}, "zero-point_change_eV": 0.01, "other_saddles_that_slow_it": [{"over_r²SCAN's_highest_eV": {"r²SCAN": -0.08, "HSE06": -0.01, "DD-PBE0": -0.03, "HISS": -0.04}, "imaginary_wavenumber_cm⁻¹": 73, "zero-point_change_eV": 0.03, "prefactor_THz": {"100 °C": 14.0, "250 °C": 19.0, "400 °C": 22.0}}, {"over_r²SCAN's_highest_eV": {"r²SCAN": -0.1, "HSE06": -0.04, "DD-PBE0": -0.06, "HISS": -0.12}, "imaginary_wavenumber_cm⁻¹": 87, "zero-point_change_eV": 0.06, "prefactor_THz": {"100 °C": 6.8, "250 °C": 11.0, "400 °C": 13.0}}, {"over_r²SCAN's_highest_eV": {"r²SCAN": -0.12, "HSE06": -0.11, "DD-PBE0": -0.15, "HISS": -0.22}, "imaginary_wavenumber_cm⁻¹": 53, "zero-point_change_eV": 0.06, "prefactor_THz": {"100 °C": 1.8, "250 °C": 2.7, "400 °C": 3.3}}, {"over_r²SCAN's_highest_eV": {"r²SCAN": -0.32, "HSE06": -0.14, "DD-PBE0": -0.11, "HISS": -0.02}, "imaginary_wavenumber_cm⁻¹": 72, "zero-point_change_eV": 0.02, "prefactor_THz": {"100 °C": 1.5, "250 °C": 1.7, "400 °C": 1.8}}], "rates": {"100 °C": {"prefactor_THz": 34.0, "log10_of_the_rate_per_second": {"r²SCAN": 2.6, "HSE06": 5.3, "DD-PBE0": 6.3, "HISS": 7.4, "HSE06, relaxed": 5.3}, "range_in_decades": 4.8, "H's_rate_over_D's": 1.4}, "250 °C": {"prefactor_THz": 38.0, "log10_of_the_rate_per_second": {"r²SCAN": 5.5, "HSE06": 7.4, "DD-PBE0": 8.1, "HISS": 8.8, "HSE06, relaxed": 7.4}, "range_in_decades": 3.3, "H's_rate_over_D's": 1.2}, "400 °C": {"prefactor_THz": 40.0, "log10_of_the_rate_per_second": {"r²SCAN": 7.1, "HSE06": 8.5, "DD-PBE0": 9.0, "HISS": 9.6, "HSE06, relaxed": 8.5}, "range_in_decades": 2.4, "H's_rate_over_D's": 1.1}}, "notes": ["At the end, relaxing in HSE06 led to another structure, with a move of 0.9 Å, so that has no value.", "Its rates, and H's over D's (in r²SCAN), count the other saddles given too, while the barrier and the prefactor beside them are those of r²SCAN's highest alone. A height over it is from single points at both saddles, as the search left them, with spin tested only at a narrow gap. Relaxed HSE06 takes HSE06's."]}, {"hop": "H moves among the metals", "saddles_on_the_way": 2, "H_moves_Å": [2.0], "film's_change": {"furthest_move": "In by 1.32 Å", "move_over_0.5_Å": "1 In, 7 O, 4 Zn and 1 Ga", "bonds_broken": "1 In–O, 2 Ga–O and 3 Zn–O", "bonds_made": "2 In–O, 2 Ga–O and 3 Zn–O"}, "saddle": {"its_unstable_mode_moves_most": "H", "hydrogen": [{"nearest_O_Å": 2.377, "its_metals": "Zn at 1.77 Å (3 O), Ga at 2.07 Å (4 O)", "Bader_charge_e": -0.48}], "atoms_within_3.5_Å_of_the_moving_H_xyz": "H 0.00 0.00 0.00; Zn -0.71 -1.31 -0.95; Ga -1.68 1.09 0.50; O -2.19 -0.77 0.48; O -1.10 0.10 -2.29; In 0.46 1.63 -1.99; O 1.77 1.95 -0.24; O -0.73 2.57 -0.42; Ga 2.53 1.04 1.16; O 1.43 1.00 2.62; O 3.08 -0.50 0.36; In -1.47 -1.68 2.28; O -1.64 1.56 2.32; Zn 2.89 -0.48 -1.50; O -0.08 -3.17 -1.04; O 0.18 -2.86 1.78; O 1.87 0.37 -2.82", "imaginary_wavenumber_cm⁻¹": 197}, "end": {"hydrogen_is": "H on metal", "hydrogen": [{"nearest_O_Å": 2.44, "its_metals": "Ga at 1.56 Å (3 O)", "Bader_charge_e": -0.4}]}, "end_over_the_start_eV": {"r²SCAN": 0.86, "HSE06": 0.75, "DD-PBE0": 0.66, "HISS": 0.51, "HSE06, relaxed": 0.75}, "barrier_eV": {"r²SCAN": 1.22, "HSE06": 1.13, "DD-PBE0": 1.09, "HISS": 1.07, "HSE06, relaxed": 1.14}, "barrier's_range_across_methods": {"eV": 0.16, "percent_of_their_mean": 14}, "zero-point_change_eV": -0.02, "rates": {"100 °C": {"prefactor_THz": 17.0, "log10_of_the_rate_per_second": {"r²SCAN": -3.3, "HSE06": -2.0, "DD-PBE0": -1.4, "HISS": -1.2, "HSE06, relaxed": -2.1}, "range_in_decades": 2.1, "H's_rate_over_D's": 1.6}, "250 °C": {"prefactor_THz": 15.0, "log10_of_the_rate_per_second": {"r²SCAN": 1.4, "HSE06": 2.3, "DD-PBE0": 2.7, "HISS": 2.9, "HSE06, relaxed": 2.2}, "range_in_decades": 1.5, "H's_rate_over_D's": 1.4}, "400 °C": {"prefactor_THz": 14.0, "log10_of_the_rate_per_second": {"r²SCAN": 4.0, "HSE06": 4.7, "DD-PBE0": 5.0, "HISS": 5.2, "HSE06, relaxed": 4.6}, "range_in_decades": 1.2, "H's_rate_over_D's": 1.3}}}], "notes": ["The search also has a saddle that r²SCAN converged from a structure to which HSE06 had carried a higher one."]}], "note_on_the_runs": "A run of rough relaxations has up to four, with the time of all and the steps of the longest.", "run_times": ["rough r²SCAN relaxations of a search, in our DFT code, 5 runs (169 atoms): 135 to 718 s each on 4 vCPUs (AMD EPYC, Intel Xeon).", "rough r²SCAN bands, with their saddles and descents, in our DFT code, 49 runs (169 atoms): 122 to 5,490 s each on 8 vCPUs (AMD EPYC, Intel Xeon).", "a rough r²SCAN saddle and its descents, in our DFT code, 3 runs (169 atoms): 641 to 744 s each on 4 vCPUs (AMD EPYC 9755, Intel Xeon).", "r²SCAN saddle search and single point, in our DFT code, 7 runs (169 atoms): 257 to 820 s each on 8 vCPUs (AMD EPYC, AMD EPYC 9755, Intel Xeon).", "single points in HSE06, DD-PBE0, HISS, with the search for lower states, in our DFT code, 10 runs (169 atoms): 39 to 46 s each on one H100.", "HSE06 saddle search and single point, in our DFT code, 5 runs (169 atoms): 31 to 42 s each on one H100.", "r²SCAN relaxation and single point, in our DFT code, 5 runs (169 atoms): 178 to 506 s each on 8 vCPUs (AMD EPYC, Intel Xeon).", "HSE06 relaxation and single point, in our DFT code, 5 runs (169 atoms): 23 to 33 s each on one H100.", "the whole cell's rough r²SCAN force constants, by finite differences, in our DFT code, 14 runs (169 atoms): 178 to 223 s each on one H100.", "rough r²SCAN relaxations of a search, in our DFT code, 5 runs (169 atoms): 370 to 680 s each on 8 vCPUs (AMD EPYC).", "HSE06 saddle search and single point, in our DFT code (169 atoms): 85 s on one H200.", "the whole cell's rough r²SCAN force constants, by finite differences, in our DFT code (169 atoms): 186 s on one H200.", "single points in r²SCAN, HSE06, DD-PBE0, HISS, with the search for lower states, in our DFT code, 12 runs (169 atoms): 42 to 93 s each on one H100."]}